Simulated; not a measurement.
{"formula": "YRh", "space_group": "Pm-3m", "property": "relaxed structure and ground state", "method": {"name": "r²SCAN0", "program": "dft", "in_general": "The crystal is relaxed with density functional theory in a plane-wave PAW code, using r²SCAN0, a hybrid of r²SCAN with a quarter of exact exchange, with spin. DFT starts from a learned potential's guess (PET-MAD or PET-OMat) where that lies near the starting structure, and from the starting structure too where the guess goes far. A few collinear magnetic orders are tried wherever a moment survives, and the relaxation keeps the starting symmetry unless such an order lowers it. All this is at 0 K, for perfectly ordered crystals, without zero-point energy, spin–orbit coupling, a Hubbard U or long-range dispersion forces. Here r²SCAN relaxes each crystal first and searches its magnetic orders. r²SCAN0 then relaxes it again on a coarser k-mesh, and its energy is corrected to the usual mesh by the change that r²SCAN shows between the two. In HSE06, where we tested it, that leaves an error of about 2 meV per atom in an insulator, and up to 20 in a metal. Where both functionals give a crystal no moments and a gap of over 0.15 eV, and r²SCAN shows that the coarser mesh displaces its structure, that is corrected in the same way."}, "notes": ["r²SCAN0 began from r²SCAN's result, and ran on a coarser k-mesh. Its energy is corrected to the usual mesh by the change that r²SCAN shows between the two, which in a metal leaves it uncertain by 5 to 20 meV per atom."], "caution": "Some of these results are doubtful; see the notes after them.", "structure": {"cell": {"a": 3.414}, "sites": [["Y", "1a", 0, 0, 0], ["Rh", "1b", 0.5, 0.5, 0.5]], "relaxed_in": "r²SCAN0", "starting_structure": "a measured one from the Crystallography Open Database", "before_relaxation": {"space_group": "Pm-3m", "cell": {"a": 3.407}, "sites": [["Y", "1a", 0, 0, 0], ["Rh", "1b", 0.5, 0.5, 0.5]]}}, "values": {"volume_Å3_per_atom": 19.9, "density_g_per_cm3": 8.0, "formation_energy_eV_per_atom": -1.088, "band_gap_eV": 0.0, "magnetic_order": "ferromagnetic", "net_spin_moment_μB_per_formula_unit": 0.15, "largest_atomic_spin_moment_μB": 0.53}, "measured": ["Measured at an unlisted temperature: a = 3.407 Å (Dwight et al., Acta Crystallographica 18, 835, 1965; COD 2310893). The relaxed volume is 0.6% larger."], "notes_on_the_results": {"notes": ["Relaxed YRh: space group Pm-3m, 2 atoms in the primitive cell, 19.90 Å³ per atom, 8.00 g/cm³", "Neighbours: Y has 8 Rh at 2.96 Å and 6 Y at 3.41 Å. Rh has 8 Y at 2.96 Å and 6 Rh at 3.41 Å.", "Formation energy: −1.088 eV per atom, from hcp Y (space group P6_3/mmc, antiferromagnetic in the lowest state that our search found in r²SCAN0, unlike the real metal) and fcc Rh (space group Fm-3m).", "Magnetism: ferromagnetic, with a net moment of 0.15 μB per formula unit (μ₀M = 0.045 T). The moments within atomic spheres, whose radii are about 0.4 of each atom's shortest bond and so grow with it, are Y −0.12, Rh 0.53 μB. r²SCAN gives smaller moments or none. These came from a start with parallel high spins in r²SCAN0, which ended 12 meV per atom below its run from r²SCAN's state, before any atom moved. Opposed spins of that size weren't tried, so they may lie lower.", "The d or f electrons can settle in several states. Started with a U on them, they end 12 meV per atom lower than from the usual start, before r²SCAN0 moves any atom, and that state is given. The U itself isn't in the result. In a metal so small a difference may come from the coarse k-mesh, so the other state may be the lower. In a magnetic alloy or element, r²SCAN0 has several states of the d orbitals, and one of lower symmetry may lie below this one. In our tests in HSE06 one did in four of eight such metals, by 0.04 to 0.21 eV per atom.", "r²SCAN had relaxed the crystal to 19.93 Å³ per atom.", "Band gap (r²SCAN0): none, so it is a metal."], "on_the_method": {"caveats": ["The U itself isn't in the result. In a metal so small a difference may come from the coarse k-mesh, so the other state may be the lower. In a magnetic alloy or element, r²SCAN0 has several states of the d orbitals, and one of lower symmetry may lie below this one. In our tests in HSE06 one did in four of eight such metals, by 0.04 to 0.21 eV per atom."]}}, "run_times": {"this_calculation": ["r²SCAN single point, 10 runs (2 atoms): from 3 s (1,024 k-points) to 8 s (5,324 k-points, spin-polarised) on 4 vCPUs, summing to 51 s.", "r²SCAN relaxation, 3 runs (2 atoms, 4 steps): from 7 s to 12 s (both of those: 2,916 k-points, spin-polarised) on 4 vCPUs, summing to 27 s.", "r²SCAN0 single point, 3 runs (2 atoms, 1,024 k-points): from 54 s to 2.4 min (spin-polarised) on 16 vCPUs (Intel Xeon), summing to 5.3 min.", "r²SCAN0 relaxation, 2 runs (2 atoms, 1,024 k-points, 4 steps): 53 s and 1.8 min (spin-polarised) on 16 vCPUs (AMD EPYC).", "Together these used 2.2 vCPU-hours."]}}